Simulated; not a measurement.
{"formula": "Rb3Tl2PaO6", "space_group": "P-3m1", "property": "band gap", "method": {"name": "HSE06, without phonons or spin–orbit coupling, but for the values that name the coupling", "program": "dft", "known_error": "In our tests HSE06 closed several narrow gaps, of up to 0.3 eV, and an optical one of 0.75 eV. A zero can also be false where the real crystal has a lower symmetry."}, "notes": ["The calculation keeps the crystal's symmetry, so it could miss a gap that needs orbitals or charges to order, or atoms to pair.", "The remaining notes are on the crystal's structure and ground state.", "Few compounds of Pa have been made, so a missing competing phase is likelier than usual."], "caution": "The crystal's structure or ground state is in some doubt; see the notes after the results.", "values": {"band_gap_eV": 0.0, "band_gap_with_spin_orbit_eV": 0.0}, "structure": {"cell": {"a": 6.323, "c": 7.384}, "sites": [["Rb", "1a", 0, 0, 0], ["Rb", "2d", "1/3", "2/3", 0.3505], ["Tl", "2d", "1/3", "2/3", 0.8203], ["Pa", "1b", 0, 0, 0.5], ["O", "6i", 0.1584, 0.8416, 0.6715]], "relaxed_in": "r²SCAN", "starting_structure": "a calculated one from the Alexandria database"}, "ground_state": {"method": "r²SCAN", "program": "dft", "energy_above_hull_meV_per_atom": 109, "band_gap_eV": 0.0, "band_gap_with_spin_orbit_eV": 0.0, "magnetic_order": "none"}, "notes_on_the_results": {"notes": ["The valence and conduction bands overlap, by at least 0.15 eV.", "When HSE06 is made self-consistent with spin–orbit coupling, any gap is still under 0.05 eV.", "The remaining notes are on the crystal's structure and ground state.", "The ground state's bands, in r²SCAN, touch or overlap only slightly, and that functional can close a real gap.", "Spin–orbit coupling takes the ground state's density of states at the Fermi level from 0.16 to 0.10 per eV per atom."]}, "run_times": {"this_property": ["HSE06 single point with band energies (12 atoms, 72 k-points, bands at 4 k-points): 53 s on 16 vCPUs (AMD EPYC).", "HSE06 single point (12 atoms, 72 k-points): 25 s on 16 vCPUs (AMD EPYC).", "HSE06+SOC single point with band energies (12 atoms, 72 k-points, bands at 1 k-point): 3.0 min on 32 vCPUs (AMD EPYC).", "Together these used 2.0 vCPU-hours."]}}